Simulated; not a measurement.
{"property": "capture of carriers at a defect's level", "host": "polar orthorhombic HfO₂", "formula": "HfO2", "space_group": "Pca2_1", "defect": "Sr on a site of Hf", "symbol": "Sr_Hf", "level": "(+2/+1)", "series": ["Capture at the levels of Sr_Hf in polar orthorhombic HfO₂", "Capture at the (+2/+1) level of Sr_Hf in polar orthorhombic HfO₂, alone and with a neighbouring defect", "Capture at the (+2/+1) level of defects on a site of Hf in polar orthorhombic HfO₂", "Capture at the (+2/+1) level of Sr on a cation's site, in several hosts"], "method": "Every value is calculated by DFT, and not measured, in our plane-wave PAW DFT code. Each is under its method's name: the screened hybrid HSE06; DD-r²SCAN, which is r²SCAN with a share of 1/ε∞ = 0.212 of unscreened exact exchange; the middle-range hybrid HISS; or plain r²SCAN, whose gap is too narrow. The cell has 144 sites, on r²SCAN's lattice, with one mean-value k-point and smooth cutoffs centred on 510 eV (HSE06 and HISS) and 540 eV (DD-r²SCAN and r²SCAN). Each charge's start came from a search of many sites, shapes and spins in r²SCAN and HSE06, on an earlier build. HSE06 relaxed those starts. To find two states that a downhill path joins, one charge's structure is then given the other charge and relaxed. Each method relaxed both states at those spins, and followed each along the line through the minima, with closed shells kept unpolarised. Lower electronic states were searched for at both minima's structures, and not at the other points. The points take a looser SCF tolerance than the default, which moved a test's energy by under 0.2 meV. Where the carrier leaves its orbital on the defect, the difference of the two curves is extended as a straight line. Levels have Kumagai and Oba's correction (Phys. Rev. B 89, 195205), and count from that method's own band edges. The ions beyond the cell are added, as a second vibration that a point charge displaces, to the relaxation energies, Huang–Rhys factors, light, barriers and cross-sections. Cross-sections follow Alkauskas, Yan and Van de Walle (Phys. Rev. B 90, 075202), on each method's anharmonic curves. All take HSE06's electron–phonon coupling with the bands within 26 meV of the edge, uncorrected for the cell's charge, and a point charge's Sommerfeld factor at HSE06's harmonic mean mass. That analysis is by our own code. There is no spin–orbit coupling, dispersion term, vibrational entropy or narrowing of the gap by vibrations.", "lab_check": {"result": "This kind missed most of the marks that were set before it was compared with measurements. Only its levels passed. The figures are HSE06's, mostly for Si, Ge and GaN, and no gate oxide or silicon nitride was checked.", "levels": "Passed in HSE06 and DD-r²SCAN, and missed in the other two. 55 of 57 were found, and missed by 0.13 eV on average (10% of the gap), and by up to 0.67. DD-r²SCAN's missed by 0.13, HISS's by 0.18 and r²SCAN's by 0.28. Differences within a host missed by 0.14 eV, which is 90% of their mean size, though those over 0.2 eV had the right sign in 93% of pairs. The only three in oxides (Ga₂O₃ and ZnO) were all about 0.4 eV too shallow (34 to 71% of their depth). HSE06's gaps of GaN and AlN are 8% too narrow, and the other hybrids' 5 to 16% too wide. Oxides' gaps may be further off.", "relaxation_energies": "Missed. 20 were too large by 0.17 eV on average (53% of the measured mean), as an offset and not a factor, and the other hybrids' were larger still. In GaN about 0.07 eV of that comes from how the measured ones are defined. Changes within a host were good to 28%, and those over 0.1 eV had the right sign in 96% of pairs. Ten phonon energies were 37% too low, largely as they leave out the ions beyond the cell.", "light": "Missed. All 16 energies were too low, by 0.45 eV on average (17%; DD-r²SCAN's missed by 12% and HISS's by 11%) and by up to 1.3 in ZnO, though changes over 0.2 eV within a host all had the right sign. Ten widths in GaN were within 11% on average, but their order was unreliable.", "cross_sections": "Missed badly. 30 of 44 got a value. The 16 that release under three times their relaxation energy were off by a median factor of 10, and by up to 10⁵. The other 14 were off by a median factor of about 6,000, and by up to 10¹⁰ or more, nearly all too low, as were all 7 at attractive centres.", "barriers": "Missed. The cross-sections' own had a value for only 11, which missed by 0.02 eV on average, or as much as their size. Of the 16 classical barriers on the curves, 8 were under 0.1 eV, and the rest were 0.12 to 2.3 eV. So a high barrier or a small cross-section here doesn't show that the real capture is slow."}, "known_error": "A random sample, of 69 levels of 25 defects, was repeated in HSE06 in a cell about twice as large, at one k-point. In gaps over 2 eV the levels moved by 0.3% of the gap on average, the relaxation energies by 1.5% of their mean and the barriers by 5% of theirs. In narrower gaps those were 1.3%, 7% and 27%, the last mostly in a few cases. Cross-sections typically moved under twofold, but at worst by over 10⁵ (in Ge). By the later, fuller set of those repeats, about one in nine distances between the minima, and one in seven Huang–Rhys factors, moved by 10% or more. Searching 26 crossings in all coordinates changed their barriers by about 20% of their mean, and lowered 5 by over 0.1 eV. In a small cell, VASP's HSE06 repeated 172 sums of the two relaxation energies to 0.3% of their mean in the wider gaps, and to 0.5% in the narrower. In one more it ended in another electronic state, and was 55% higher. A barrier that rests on an extended curve is rough. Searching 61 defects again, with three times the random moves, found a lower state at 7 of their 183 stable charges (4%).", "definitions": "Q is the mass-weighted distance along the straight line from the higher charge's minimum (x = 0) to the lower's (x = 1). A charge's relaxation energy is its energy at the other's structure above its own minimum. Its phonon energy is from the cell's curvature along Q about that minimum, and its Huang–Rhys factor counts the phonons in its relaxation. A barrier on the curves is the least classical energy at which the two states meet, with the carrier at its band's edge. Tunnelling or a crossing off the line can make a real activation energy far lower, and a repulsive centre's field adds to it. Marcus's is (released − λ)²/4λ, for the mean relaxation energy λ, where the two are within twofold. A capture is inverted if it releases more than the final charge's relaxation energy. Light's energies are vertical ones, between the level and that band's edge. They're given where they lie in the gap and both charges keep the carrier on the defect, and don't show that it glows. A width is at half height, for a Gaussian. It takes one vibration along the line for all those in the cell, and so is narrower than they would give wherever soft and stiff ones both take part. A cross-section is for direct capture by many phonons alone, into one final structure, and is the coefficient over √(3kT/m), with the density-of-states mass. It leaves out capture through excited or hydrogen-like states, other vibrations, Auger capture and light, so a real one can be far larger. The carrier is taken to be in its band, though many oxides trap holes by themselves. A host's atom between the sites, with an empty site beside it, has sometimes just swung aside by about 1 Å, with its bonds whole. A small v is a vacancy.", "notes_with_values_in_HSE06_unless_they_name_another_method": ["Some of these results are doubtful; see the notes after them."], "band_gap_eV": {"HSE06": 6.09, "DD-r²SCAN": 6.88, "HISS": 6.97, "r²SCAN": 4.94}, "level_above_valence_band_eV": {"HSE06": 0.61, "DD-r²SCAN": 1.03, "HISS": 1.14, "r²SCAN": -0.03}, "distance_between_the_minima_u½Å": {"HSE06": 3.22, "DD-r²SCAN": 3.35, "HISS": 4.15, "r²SCAN": 2.94}, "longest_move_of_an_atom_Å": {"HSE06": 0.24, "DD-r²SCAN": 0.2, "HISS": 0.16, "r²SCAN": 0.24}, "part_of_each_relaxation_energy_from_ions_beyond_the_cell_eV": 0.29, "states": [{"charge": 2, "net_spin_μB": 2, "structure_in_HSE06": "One Sr lies on a 7-fold site of Hf, with 8 O at 2.35 to 2.86 Å. Of the host's other atoms, these have drawn together: O–O from 2.52 to 1.45 Å and Hf–O from 3.25 to 2.27 Å.", "relaxation_is_a_rough_one_from_an_extended_curve_in": "HSE06, DD-r²SCAN and r²SCAN", "relaxation_energy_eV": {"HSE06": 1.16, "DD-r²SCAN": 1.27, "HISS": 1.39, "r²SCAN": 0.83}, "phonon_energy_meV": {"HSE06": 28, "DD-r²SCAN": 28, "HISS": 24, "r²SCAN": 25}, "Huang_Rhys_factor": {"HSE06": 34.0, "DD-r²SCAN": 38.0, "HISS": 49.0, "r²SCAN": 25.0}}, {"charge": 1, "net_spin_μB": 1, "structure_in_HSE06": "One Sr lies on a 7-fold site of Hf, with 8 O at 2.34 to 2.95 Å. Of the host's other atoms, these have drawn together: O–O from 2.52 to 1.45 Å and Hf–O from 3.25 to 2.32 Å.", "relaxation_energy_eV": {"HSE06": 1.44, "DD-r²SCAN": 1.45, "HISS": 1.5, "r²SCAN": 1.01}, "phonon_energy_meV": {"HSE06": 30, "DD-r²SCAN": 30, "HISS": 26, "r²SCAN": 29}, "Huang_Rhys_factor": {"HSE06": 42.0, "DD-r²SCAN": 43.0, "HISS": 51.0, "r²SCAN": 28.0}}], "electron_capture": {"reaction": "Sr_Hf(+2) + e⁻ → Sr_Hf(+1)", "centre": "attractive", "energy_released_eV": {"HSE06": 5.47, "DD-r²SCAN": 5.84, "HISS": 5.83, "r²SCAN": 4.97}, "barrier_rests_on_an_extended_curve_in": "HSE06, DD-r²SCAN, HISS and r²SCAN", "barrier_on_the_curves_eV": {"HSE06": "over 2.5", "DD-r²SCAN": "over 2.5", "HISS": "over 2.5", "r²SCAN": "over 2.5"}, "Marcus's_barrier_eV": {"HSE06": "over 2.5", "DD-r²SCAN": "over 2.5", "HISS": "over 2.5", "r²SCAN": "over 2.5"}, "emitted_light_eV": {"HSE06": 4.04, "DD-r²SCAN": 4.4, "HISS": 4.34, "r²SCAN": 3.96}, "its_width_at_0_K_eV": {"HSE06": 0.55, "DD-r²SCAN": 0.57, "HISS": 0.53, "r²SCAN": 0.43}, "doubts_on_the_cross_section": "In HSE06 the capture releases over three times its relaxation energy, where one vibration gives far too little, and other routes usually take over. An attractive centre often captures much faster through its hydrogen-like states.", "direct_multiphonon_cross_section_at_300_K_cm²": {"HSE06": "under 1e-24", "DD-r²SCAN": "under 1e-24", "HISS": "under 1e-24", "r²SCAN": "under 1e-24"}, "in_HSE06": {"coupling_eV_per_u½Å": 0.0082, "coupling_taken_at": "Sr_Hf(+2)", "Sommerfeld_factor_at_300_K": 20.0}}, "hole_capture": {"reaction": "Sr_Hf(+1) + h⁺ → Sr_Hf(+2)", "centre": "repulsive", "energy_released_eV": {"HSE06": 0.61, "DD-r²SCAN": 1.03, "HISS": 1.14, "r²SCAN": -0.03}, "barrier_rests_on_an_extended_curve_in": "HSE06, DD-r²SCAN and r²SCAN", "barrier_on_the_curves_eV": {"HSE06": 0.08, "DD-r²SCAN": 0.01, "HISS": 0.02}, "Marcus's_barrier_eV": {"HSE06": 0.09, "DD-r²SCAN": 0.02, "HISS": 0.02, "r²SCAN": 0.25}, "absorbed_light_that_frees_the_carrier_eV": {"HSE06": 2.05, "DD-r²SCAN": 2.48, "HISS": 2.63, "r²SCAN": 0.98}, "direct_multiphonon_cross_section_at_300_K_cm²": {"HSE06": 1.2e-17, "DD-r²SCAN": 1.3e-16, "HISS": 1.9e-16, "r²SCAN": 9.3e-21}, "its_range_among_the_hybrids_in_decades": 1.2, "in_HSE06": {"coupling_eV_per_u½Å": 0.024, "coupling_taken_at": "Sr_Hf(+2)", "Sommerfeld_factor_at_300_K": 0.0097, "coefficient_at_300_K_cm³_per_s": 7.6e-11, "cross_section_cm²": {"150 K": 1.3e-18, "450 K": 3.5e-17}, "its_activation_energy_near_300_K_eV": 0.08}}, "agreement_between_methods": {"the_level_lies": {"in the gap's lower half": "HSE06, DD-r²SCAN and HISS", "outside the gap": "r²SCAN"}, "the_lower_barrier_on_the_curves_is": {"the hole's": "HSE06, DD-r²SCAN, HISS and r²SCAN"}, "the_electron's_capture_is": {"inverted": "HSE06, DD-r²SCAN, HISS and r²SCAN"}, "the_hole's_capture_is": {"not inverted": "HSE06, DD-r²SCAN, HISS and r²SCAN"}, "range_of_λ_among_the_hybrids_as_percent_of_its_mean": 11}, "atoms_in_HSE06": {"orbital_that_takes_the_carrier": "By Löwdin's projections at x = 0.5 and one k-point, which can make like atoms differ, it has 55% on O3 (mostly p) and 24% on O9 (mostly p), and 5% on the half of the atoms that is furthest from the defect.", "bonds_and_near_distances_that_change_most_Å_from_+2_to_+1": ["O3–O9 2.30 → 2.64", "O3–O5 3.07 → 3.23", "Hf2–O3 2.100 → 1.970", "Hf3–O9 2.219 → 2.090", "Hf1–O3 2.121 → 2.026", "O8–Sr1 2.859 → 2.951", "O12–Hf2 2.117 → 2.203", "Hf1–O10 2.201 → 2.277"], "columns": "atom | place at x = 0, in Å from the defect's middle | move to x = 1, in Å | moments at x = 0 and 1, in μB | Bader charges likewise", "nearest_atoms": ["Sr1 | 0.00 0.00 0.00 | 0.01 0.01 0.05 | 0.03 0.02 | 1.63 1.62", "O1 | -1.38 -1.29 1.40 | -0.02 0.00 0.00 | 0.01 0.00 | -1.38 -1.38", "O2 | -1.57 -1.31 -1.29 | 0.01 0.01 0.00 | 0.00 0.00 | -1.38 -1.38", "O3 | 0.90 1.02 2.04 | -0.17 -0.14 0.11 | 0.63 0.00 | -0.95 -1.36", "O4 | 1.30 -1.65 -1.27 | 0.00 0.01 0.00 | 0.00 0.00 | -1.39 -1.39", "O5 | 2.22 0.87 -0.73 | 0.01 -0.01 0.02 | 0.43 0.43 | -1.10 -1.10", "O6 | 1.36 -1.58 1.41 | 0.01 -0.02 -0.01 | 0.01 0.00 | -1.38 -1.38", "O7 | -1.14 2.33 -0.75 | 0.01 -0.03 0.00 | 0.00 0.00 | -0.75 -0.75", "O8 | -1.74 1.32 1.84 | -0.12 0.03 0.05 | 0.03 0.00 | -1.38 -1.38", "Hf1 | 2.44 -0.31 2.66 | -0.06 0.11 -0.04 | -0.01 0.00 | 2.77 2.78", "Hf2 | -0.28 2.63 2.68 | 0.04 -0.12 0.00 | 0.01 0.00 | 2.77 2.77", "O9 | 3.15 1.48 1.92 | 0.14 0.02 -0.01 | 0.26 0.00 | -1.23 -1.38", "O10 | 3.97 -1.20 1.36 | 0.00 0.00 -0.02 | 0.00 0.00 | -1.39 -1.39", "O11 | 4.40 1.44 -0.61 | 0.02 -0.01 -0.03 | 0.49 0.47 | -1.07 -1.08", "O12 | -1.49 3.86 3.91 | 0.00 -0.01 0.00 | 0.00 0.00 | -1.39 -1.40", "Hf3 | 5.01 2.47 2.62 | 0.01 -0.02 -0.02 | 0.01 0.00 | 2.78 2.78", "O13 | 5.84 0.78 1.89 | 0.06 0.00 -0.01 | 0.01 0.00 | -1.38 -1.38"]}, "curves_in_HSE06": {"columns": "x | Q in u½Å | the cell's energy in eV above its own minimum, of Sr_Hf(+2) | of Sr_Hf(+1). Brackets mark a point that the curve leaves out, as one charge's electrons are changing their state there or before it, and a dash one that wasn't obtained.", "points": ["-1.51 | -4.86 | 2.615 | –", "-1.13 | -3.63 | 1.413 | –", "-0.75 | -2.43 | 0.611 | –", "-0.38 | -1.23 | 0.152 | (1.426)", "0.00 | 0.00 | 0.000 | 1.147", "0.25 | 0.80 | 0.061 | 0.645", "0.50 | 1.61 | 0.235 | 0.285", "0.75 | 2.41 | 0.500 | 0.071", "1.00 | 3.22 | (0.798) | 0.000", "1.35 | 4.35 | (0.950) | 0.137", "1.74 | 5.59 | – | 0.595", "2.14 | 6.88 | – | 1.395", "2.56 | 8.24 | – | 2.596"]}, "host_crystal": {"primitive_cell_Å": ["0.0000 5.0301 0.0000", "0.0000 0.0000 5.0588", "5.2461 0.0000 0.0000"], "supercell_matrix": [[-2, 1, -1], [1, -2, -1], [-1, -2, 1]], "nearest_image_Å": 12.4, "means_over_directions_in_r²SCAN": {"optical_permittivity": 4.71, "static_permittivity": 21.6, "mean_longitudinal_optical_phonon_meV": 81}, "masses_of_one_band_and_valley_in_HSE06": {"electron": {"density_of_states": 1.9, "harmonic_mean": 1.8}, "hole": {"density_of_states": 3.5, "harmonic_mean": 1.9}}}, "notes_on_the_results": {"notes_with_values_in_HSE06_unless_they_name_another_method": ["The search for starts, in HSE06 or r²SCAN, met a state well under its own lowest Sr_Hf(+2), at this charge or another, in which the host had rearranged further or another defect had formed. That state wasn't taken as a start.", "This Sr_Hf(+1) lies 0.05 eV above the lowest that was found at that charge. The level between the two charges' lowest states is at 0.57 eV from the valence band's edge.", "The search for starts, in HSE06 or r²SCAN, met a state well under its own lowest Sr_Hf(+1), at this charge or another, in which the host had rearranged further or another defect had formed. That state wasn't taken as a start.", "In r²SCAN the level lies outside the gap, so one of the two charges would give up its carrier to a band.", "With no defect, this host traps two holes in HSE06 as an O–O bond, and this level is little deeper than that, if at all. "]}, "run_times": ["HSE06 relaxation and search for lower electronic states in our DFT code, 3 runs (144 atoms): 37 to 42 s each on one H100.", "HSE06 in our DFT code: both charges' relaxations, the points of both curves, and the searches for lower electronic states (144 atoms): 309 s on one H100.", "HSE06 relaxation of the perfect supercell, and band edges in the primitive cell, in our DFT code (144 atoms): 20 s on one H200.", "HSE06 electron–phonon couplings with the band edges in our DFT code (144 atoms): 240 s on one H100.", "DD-r²SCAN in our DFT code: both charges' relaxations, the points of both curves, and the searches for lower electronic states (144 atoms): 381 s on one H100.", "DD-r²SCAN relaxation of the perfect supercell, and band edges in the primitive cell, in our DFT code (144 atoms): 23 s on one H200.", "HISS in our DFT code: both charges' relaxations, the points of both curves, and the searches for lower electronic states (144 atoms): 410 s on one H100.", "HISS relaxation of the perfect supercell, and band edges in the primitive cell, in our DFT code (144 atoms): 46 s on one H200.", "r²SCAN in our DFT code: both charges' relaxations, the points of both curves, and the searches for lower electronic states (144 atoms): 1,663 s on 32 vCPUs (AMD EPYC 9755).", "r²SCAN relaxation of the perfect supercell, and band edges in the primitive cell, in our DFT code (144 atoms): 34 s on 32 vCPUs (AMD EPYC)."]}